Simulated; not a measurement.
{"formula": "RuSi", "space_group": "P2_13", "property": "a dopant's or impurity's charge states, levels and formation energy", "of": {"defect": "interstitial Al"}, "series": ["Guests between the atoms in RuSi (P2_13)", "Al between the atoms in different crystals"], "results": {"r²SCAN": {"method": {"name": "r²SCAN supercell at one k-point, searched from several starting structures in PBEsol, with more supplied afterwards, corrected for its size, and set against HSE06's band edges, with the energies of the states that are stable or nearly so from a larger supercell of 160 atoms at four k-points", "program": "VASP 6.6.1 for the supercells and the alignment of the band edges, and our DFT code for the host's permittivities, gap in HSE06 and competing phases, with our own scripts for the search, the relaxations and the size correction", "known_error": "As it's run here, against 10 measured levels of interstitials (all in Si or Ge), this method was 0.08 eV off on average, or 7% of the gap (18% at worst), where guessing mid-gap is 27% off. Any that it didn't find in the gap (2) count as at its edge. That passed our mark. For impurities of all sorts it missed our pass mark in Ge, since it lacked over a fifth of the levels and it often mistook the change from one guest to another: 29 levels were 24% of the gap off on average, and mostly too high. The tests of the method as it's run here weren't blind: the calculation, and our rules for which values count, were refined after results on those cases had been seen, though nothing was fitted to them. Formation energies were checked only for 8 interstitial 3d metals in Si, and were 0.43 eV (16%) from measured ones on average, and mostly too low.", "formation_energies": "They are VASP's, all lowered by 0.12 eV, which is our DFT code's difference from it on single points at a charge of +3, each with its own elements. That is because VASP's PAW files here are lighter."}, "values": {"host_band_gap_in_HSE06_eV": 0.74, "stable_charges": [3, 2, 1], "further_charges_may_be_stable": true, "transition_levels": [{"charges": "+3/+2", "above_valence_band_eV": 0.4, "below_conduction_band_eV": 0.34}, {"charges": "+2/+1", "above_valence_band_eV": null, "below_conduction_band_eV": null}], "formation_energy_with_fermi_level_at_valence_band_top_eV": {"+3": 3.77, "+2": 4.17, "+1": null}, "formation_energy_with_fermi_level_in_mid_gap_eV": 4.88, "growth_for_these_energies": {"favours_the_defect": "most", "chemical_potentials_from_elements_at_0_K_eV": {"Al": -1.06}, "in_equilibrium_with": ["solid Ru₂Si₃ from the Materials Project", "solid Ru₆AlSi₅ (structure by analogy)"]}, "unpaired_electrons": {"+3": 0, "+2": 1}, "capture_of_a_carrier": {"check_of_the_relaxation_energy": {"method": "r²SCAN in VASP, on its own structures, corrected for each cell's size", "in_the_first_supercell_at_one_k_point_eV": 0.06, "in_160_atoms_with_four_k_points_eV": 0.07, "doubt": "With the atoms held in the first supercell, that method's carrier may be mixed with its band, so that value isn't settled."}, "charge_before": 2, "captures": "hole", "zero_phonon_line_eV": 0.4, "relaxation_energy_eV": null, "mean_phonon_energy_meV": null, "huang_rhys_factor": null, "classical_barrier_to_nonradiative_capture_eV": null, "emission_peak_if_radiative_eV": null, "emission_width_at_300_K_eV": null}}, "bader_charges": {"method": "Bader's partition of r²SCAN's density in our DFT code, on VASP's structures and spins, in units of e. They are usually much smaller than formal charges.", "by_the_cell's_charge": {"+3": {"guest": 2.21, "nearest_neighbours": [{"element": "Ru", "count": 7, "mean_charge": -0.86, "in_the_perfect_crystal": -0.77}, {"element": "Si", "count": 5, "mean_charge": 0.73, "in_the_perfect_crystal": 0.77}]}, "+2": {"guest": 2.2, "nearest_neighbours": [{"element": "Ru", "count": 7, "mean_charge": -0.88, "in_the_perfect_crystal": -0.77}, {"element": "Si", "count": 5, "mean_charge": 0.72, "in_the_perfect_crystal": 0.77}]}}}, "second_code": {"method": "Our DFT code repeated the stable states in r²SCAN as single points on VASP's structures and spins, with its own PAW files and its own energies of the elements. It then searched each for a lower electronic state, with the spin free and the atoms held. The structures, the band edges, any change in a larger supercell and any hydrogen-like estimate are taken from the first calculation, so those aren't checked.", "levels_above_valence_band": {"(+3/+2)": {"VASP_eV": 0.4, "dft_eV": 0.41, "difference_as_percent_of_the_gap": 1.8}}, "formation_energy_from_the_elements_in_mid_gap": {"VASP_eV": 3.94, "dft_eV": 3.82, "difference_as_percent": -3.1}, "search_by_charge": {"+3": "It found no state more than 0.05 eV lower.", "+2": "It found no state more than 0.05 eV lower."}}}, "HSE06": {"method": {"name": "HSE06 supercell at one k-point, with the atoms relaxed from where r²SCAN left them after a search in PBEsol, and also from where the other hybrid did, and from the structures that were supplied afterwards, and corrected for its size, with r²SCAN's changes of energy in a larger supercell of 160 atoms at four k-points", "program": "Our DFT code, after the semilocal runs in VASP 6.6.1, with our own scripts for the search, the relaxations and the size correction", "known_error": "As it's run here, against 9 measured levels of interstitials (all in Si or Ge), this method was 0.13 eV off on average, or 12% of the gap (28% at worst), where guessing mid-gap is 26% off. Any that it didn't find in the gap (2) count as at its edge. That missed our pass mark, since it lacked over a fifth of the levels. It gave no value for 1 more. For impurities of all sorts it missed our pass mark in Ge, since it lacked over a fifth of the levels and it often mistook the change from one guest to another: 30 levels were 24% of the gap off on average, and mostly too high. The tests of the method as it's run here weren't blind: the calculation, and our rules for which values count, were refined after results on those cases had been seen, though nothing was fitted to them."}, "values": {"host_band_gap_eV": 0.74, "stable_charges": [3, 2, 1, 0], "further_charges_may_be_stable": true, "transition_levels": [{"charges": "+3/+2", "above_valence_band_eV": 0.32, "below_conduction_band_eV": 0.42}, {"charges": "+2/+1", "above_valence_band_eV": 0.34, "below_conduction_band_eV": 0.4, "doubt": "One of its states may have a widely spread carrier, so it is less sure"}, {"charges": "+1/0", "rests_on": "a hydrogen-like model with r²SCAN's band mass", "above_valence_band_eV": 0.73, "below_conduction_band_eV": 0.01, "kind": "shallow donor"}]}}, "DD-RSH-CAM": {"method": {"name": "DD-RSH-CAM supercell at one k-point, with the atoms relaxed from where r²SCAN left them after a search in PBEsol, and also from where the other hybrid did, and from the structures that were supplied afterwards, and corrected for its size, with r²SCAN's changes of energy in a larger supercell of 160 atoms at four k-points", "program": "Our DFT code, after the semilocal runs in VASP 6.6.1, with our own scripts for the search, the relaxations and the size correction", "known_error": "As it's run here, against 9 measured levels of interstitials (all in Si or Ge), this method was 0.23 eV off on average, or 20% of the gap (54% at worst), and mostly too high, where guessing mid-gap is 26% off. Any that it didn't find in the gap (2) count as at its edge. That missed our pass mark, since it lacked over a fifth of the levels. It gave no value for 1 more. For impurities of all sorts it missed our pass mark in Ge, since it lacked over a fifth of the levels and it often mistook the change from one guest to another: 30 levels were 23% of the gap off on average, and mostly too high. The tests of the method as it's run here weren't blind: the calculation, and our rules for which values count, were refined after results on those cases had been seen, though nothing was fitted to them."}, "values": {"stable_charges": [3, 2, 1, 0], "further_charges_may_be_stable": true, "transition_levels": [{"charges": "+3/+2", "above_valence_band_eV": 0.15, "below_conduction_band_eV": 0.32}, {"charges": "+2/+1", "above_valence_band_eV": 0.16, "below_conduction_band_eV": 0.31, "doubt": "One of its states may have a widely spread carrier, so it is less sure"}, {"charges": "+1/0", "rests_on": "a hydrogen-like model with r²SCAN's band mass", "above_valence_band_eV": 0.46, "below_conduction_band_eV": 0.01, "kind": "shallow donor"}]}}}, "formation_energy_from_the_elements_in_mid_gap": {"about": "The guest comes from its element at 0 K, and any atom that it replaces returns to its own, so no compound limits their chemical potentials. The Fermi level is in the middle of HSE06's gap, and each method has its own lowest charge there. The elements have r²SCAN's structures and magnetic orders in each method, but for weak moments and moves worth under 0.05 eV, and any change that r²SCAN found in a larger supercell is added in each. Unless it's noted otherwise, the r²SCAN and rev-vdW-DF2 values are VASP's, shifted by our DFT code's difference from it on single points in r²SCAN. The HSE06 value comes from the same code and supercells as its levels, with no dispersion forces. The rev-vdW-DF2 value comes from single points in VASP on r²SCAN's structures and spins, at each charge within 0.5 eV of the lowest in r²SCAN. HSE06's and rev-vdW-DF2's formation energies haven't been checked against measurements. The charge in mid-gap is +3 in r²SCAN, +1 in HSE06, +2 in rev-vdW-DF2.", "r²SCAN": {"program": "VASP, shifted towards our DFT code", "charge": 3, "energy_eV": 3.82}, "HSE06": {"program": "our DFT code", "charge": 1, "energy_eV": 4.25, "by_charge_with_fermi_level_at_valence_band_top_eV": {"+3": 3.22, "+2": 3.54, "+1": 3.88}}, "rev-vdW-DF2": {"program": "VASP, shifted towards our DFT code", "charge": 2, "energy_eV": 4.21}, "agreement": {"on_the_sign": "they agree", "spread_eV": 0.43, "spread_as_percent_of_the_mean_size": 11}}, "explaining_quantities": {"about": "These are for the first supercell, and the charges that came out stable, except those whose energy is only an estimate. Each functional relaxes from the last one's structure, and stops once it's predicted to gain under 8 meV more (16 in r²SCAN, after its first step), so distances may be a few hundredths of an Å off its own minimum, or still the last one's. One k-point can split bonds that should be equal, by as much as 6% for a soft centre in a narrow gap, and so a splitting of that size doesn't show a real distortion. A guest's move off its site may be false too. Orbitals are Kohn–Sham ones at the supercell's one k-point, which misses the band edges, and count from that functional's own valence-band top with no correction for the cell's charge, so they aren't transition levels. The nearest atoms needn't all be bonded.", "host_band_edges_on_r²SCAN's_structure_with_the_mean_potentials_aligned": {"r²SCAN": {"valence_band_top_eV": 0.0, "conduction_band_bottom_eV": 0.29}, "HSE06": {"valence_band_top_eV": -0.31, "conduction_band_bottom_eV": 0.43}}, "host_static_permittivity_in_r²SCAN_principal_values": [49.6, 49.6, 49.6], "r²SCAN": {"moments_and_shares": "within VASP's atomic spheres", "by_charge": {"+3": {"nearest_atoms_Å": {"Si": [2.36, 2.73, 2.78, 2.85, 2.86], "Ru": [2.38, 2.46, 2.47, 2.59, 2.67, 2.72, 2.81]}, "largest_move_of_a_host_atom_Å": 2.06, "the_cell's_moment_μB": 0, "highest_filled_orbital": {"eV": -0.1, "percent_on_the_guest": 0}, "lowest_empty_orbital": {"eV": 0.17, "percent_on_the_guest": 0}}, "+2": {"no_atom_moved_in_this_functional": true, "nearest_atoms_Å": {"Si": [2.36, 2.75, 2.77, 2.85, 2.86], "Ru": [2.38, 2.47, 2.47, 2.59, 2.68, 2.72, 2.81]}, "largest_move_of_a_host_atom_Å": 2.07, "the_cell's_moment_μB": 1, "moment_on_the_guest_μB": 0.0, "highest_filled_orbital": {"eV": 0.07, "percent_on_the_guest": 0}, "lowest_empty_orbital": {"eV": 0.21, "percent_on_the_guest": 0}}}}, "HSE06": {"moments_and_shares": "Hirshfeld's and Voronoi's, in our DFT code", "by_charge": {"+3": {"nearest_atoms_Å": {"Ru": [2.36, 2.45, 2.47, 2.58, 2.66, 2.73, 2.83], "Si": [2.37, 2.74, 2.79, 2.85, 2.87]}, "largest_move_of_a_host_atom_Å": 2.07, "the_cell's_moment_μB": 0, "highest_filled_orbital": {"eV": -0.2, "percent_on_the_guest": 1}, "lowest_empty_orbital": {"eV": 0.64, "percent_on_the_guest": 0}}, "+2": {"nearest_atoms_Å": {"Si": [2.36, 2.76, 2.76, 2.86, 2.86], "Ru": [2.37, 2.47, 2.48, 2.6, 2.67, 2.76, 2.84]}, "largest_move_of_a_host_atom_Å": 2.07, "the_cell's_moment_μB": 1, "moment_on_the_guest_μB": 0.0, "highest_filled_orbital": {"eV": -0.01, "percent_on_the_guest": 1}, "lowest_empty_orbital": {"eV": 0.68, "percent_on_the_guest": 0}}, "+1": {"nearest_atoms_Å": {"Si": [2.36, 2.74, 2.78, 2.86, 2.87], "Ru": [2.38, 2.48, 2.49, 2.62, 2.68, 2.78, 2.84]}, "largest_move_of_a_host_atom_Å": 2.07, "the_cell's_moment_μB": 0, "highest_filled_orbital": {"eV": 0.12, "percent_on_the_guest": 1}, "lowest_empty_orbital": {"eV": 0.72, "percent_on_the_guest": 0}}}}, "DD-RSH-CAM": {"moments_and_shares": "Hirshfeld's and Voronoi's, in our DFT code", "by_charge": {"+3": {"nearest_atoms_Å": {"Si": [2.37, 2.74, 2.78, 2.85, 2.86], "Ru": [2.37, 2.46, 2.47, 2.59, 2.67, 2.73, 2.82]}, "largest_move_of_a_host_atom_Å": 2.07, "the_cell's_moment_μB": 0, "highest_filled_orbital": {"eV": -0.15, "percent_on_the_guest": 1}, "lowest_empty_orbital": {"eV": 0.35, "percent_on_the_guest": 0}}, "+2": {"nearest_atoms_Å": {"Si": [2.37, 2.75, 2.76, 2.86, 2.86], "Ru": [2.38, 2.47, 2.48, 2.6, 2.68, 2.75, 2.83]}, "largest_move_of_a_host_atom_Å": 2.07, "the_cell's_moment_μB": 1, "moment_on_the_guest_μB": 0.0, "highest_filled_orbital": {"eV": -0.02, "percent_on_the_guest": 1}, "lowest_empty_orbital": {"eV": 0.4, "percent_on_the_guest": 0}}, "+1": {"nearest_atoms_Å": {"Si": [2.37, 2.76, 2.76, 2.86, 2.86], "Ru": [2.38, 2.48, 2.48, 2.61, 2.68, 2.75, 2.82]}, "largest_move_of_a_host_atom_Å": 2.07, "the_cell's_moment_μB": 0, "highest_filled_orbital": {"eV": 0.1, "percent_on_the_guest": 0}, "lowest_empty_orbital": {"eV": 0.43, "percent_on_the_guest": 0}}}}}, "structure": {"host": {"relaxed_in": "r²SCAN", "relaxed_by": "our DFT code", "cell": {"a": 4.705}, "sites": [["Ru", "4a", 0.1206, 0.1206, 0.1206], ["Si", "4a", 0.4124, 0.4124, 0.4124]], "starting_structure": "a calculated one from the Materials Project"}, "defect_in_r²SCAN": {"supercell_vectors_Å": [[0.0, -4.705, -9.41], [-9.41, 0.0, 4.705], [-4.705, 9.41, 0.0]], "the_16_nearest_atoms_from_the_guest_by_charge_Å": {"+3": [["Si", 1.3, -0.06, -1.96], ["Ru", -2.14, 1.04, -0.11], ["Ru", 1.58, -1.41, 1.25], ["Ru", -0.86, -0.12, 2.31], ["Ru", 0.39, 2.22, -1.27], ["Ru", -0.92, -0.13, -2.51], ["Ru", 0.39, -2.38, -1.24], ["Si", -0.66, -2.3, 1.32], ["Si", -0.7, 2.37, 1.26], ["Ru", 2.65, 0.94, -0.05], ["Si", 1.67, 0.81, 2.16], ["Si", -2.23, -1.45, -1.06], ["Si", 2.7, -1.61, -0.84], ["Ru", -3.21, -1.36, 1.15], ["Si", -3.06, 0.84, 2.1], ["Ru", 1.52, 3.33, 1.18]], "+2": [["Si", 1.3, -0.07, -1.96], ["Ru", -2.15, 1.02, -0.09], ["Ru", 1.58, -1.43, 1.26], ["Ru", -0.86, -0.14, 2.31], ["Ru", 0.41, 2.22, -1.27], ["Ru", -0.91, -0.16, -2.52], ["Ru", 0.4, -2.39, -1.24], ["Si", -0.66, -2.32, 1.32], ["Si", -0.7, 2.36, 1.26], ["Ru", 2.65, 0.93, -0.04], ["Si", 1.67, 0.79, 2.17], ["Si", -2.23, -1.45, -1.06], ["Si", 2.7, -1.61, -0.83], ["Ru", -3.21, -1.38, 1.16], ["Si", -3.06, 0.83, 2.12], ["Ru", 1.52, 3.32, 1.2]]}}}, "notes": {"on all the methods": ["Charges from +3 to +1 were calculated, in a supercell of 72 atoms whose images lie 10.5 Å apart. There, at one mean-value k-point, away from Γ, VASP relaxed 55 defect structures with PBEsol, and then, with r²SCAN, the best at each charge that the defect held. A relaxation stops, often at its first step in the second functional, once it is predicted to gain under 4 meV more in the first or 8 meV in the second (16 after its first step), and that gain is counted. One that runs out of steps may have up to 50 meV left. The size correction (after Kumagai and Oba) uses a static permittivity of 50. Across a direct gap of only 0.43 eV that permittivity may be too large, and so the correction too small. Of the structures in PBEsol, 36 began from random places, at charges of +3, +2 and +1, and eleven of these came to no usable end. Where PBEsol left other forms near the best there, the lowest few were relaxed in r²SCAN too. Last, two in PBEsol began from the best structure of a nearby charge. That stage, with its finds carried to nearby charges, lowered the first supercell's own state by 0.29 eV at +3 and 0.32 eV at +2. After all that, three more structures were supplied, since other runs of ours suggested a lower state or a further stable charge. At +3, +2 and +1 there were three that we had reached by relaxations, at this charge or others, from a structure that our searches by DFT had found for another guest in this crystal. Each was relaxed in r²SCAN in the first supercell and, if it was sound there, in the larger one, which decides. That lowered r²SCAN's own state by 0.27 eV at +3 and 0.21 eV at +2. At +1 it came to no usable end in r²SCAN. Each form that we had reached so was also tried in PBEsol at any nearby charge where it seemed promising, and only the best were supplied.", "But for what was supplied, only its likeliest places and some random ones were calculated, so a lower one may have been missed.", "A guest that takes a host atom's site, and leaves that atom between the others, can count as this defect too, but the search often misses such forms. The values aren't compared with those of the two as separate defects, which may cost less.", "Only the nearest neighbours are listed, so longer bonds may be left out.", "Every value leaves out spin–orbit coupling, which in r²SCAN narrows the host's gap by 0.07 eV (25%).", "The host was relaxed with its symmetry kept. On a coarser k-mesh that both codes took, VASP's gap with the supercell's PAW files differs from our DFT code's in HSE06 by −0.002 eV (−0.3%), and in DD-RSH-CAM by −0.002 eV (−0.4%).", "DD-RSH-CAM's share of exact exchange comes from the electronic permittivity in r²SCAN, and wasn't made self-consistent. Fitted to the screening in the random-phase approximation on r²SCAN's bands, its inverse range is 1.54 Å⁻¹.", "The search can still miss a lower structure. In 91 settled defects of a random sample, twelve further random starting structures at each charge that they held lowered the least energy at some Fermi level by over 0.1 eV in 11, in r²SCAN's first supercell. The median of those falls was 0.4 eV (17% of the gap), and the largest 1.9 eV. Counting unstable charges too, 27 of 424 states fell by over 0.1 eV. This record's values include no such further random structures.", "At a charge of +3 and +2, the stage with random starts replaced the search's earlier state, for a gain of under 0.5 eV. That earlier state didn't go on to any larger supercell or hybrid, where it could be the lower. ", "To scale any error here, 0.1 eV is 13% of this crystal's gap in HSE06. The tests and other runs of ours that the methods' notes cite mostly used earlier builds of the programs."], "on r²SCAN": ["Aligned by the mean electrostatic potential, HSE06's valence-band top lies 0.31 eV below r²SCAN's, and its conduction-band bottom 0.14 eV above r²SCAN's, whose gap is 0.29 eV with the supercell's settings. Unless it is said below, a deep level stays put while those edges move, so its depth changes by that edge's shift.", "With r²SCAN, VASP also relaxed the states that are stable or nearly so in a larger supercell, of 160 atoms whose images lie 14.1 Å apart, and corrected them likewise. That changed their energies by +0.08 eV at +3, +0.16 eV at +2 and +0.10 eV at +1. In that cell they and the perfect crystal were last relaxed with four k-points in place of one, which by itself changed their energies by up to 0.03 eV. The results include those changes, while the structures and the relaxation that follows a capture are the first cell's. Any other charge takes the change of the nearest one that was repeated. Counting from the valence-band top, the first cell alone gave (+3/+2) at 0.32 eV; (+2/+1) not settled; (+1/0) not settled. A still larger cell might move the formation energy by up to as much again, either way.", "The level (+2/+1) isn't given: a further electron may well be held like the one before it, but this method can't show how deeply. It isn't known whether the defect can turn negative.", "At a charge of +3, it has 5 Si at 2.36 to 2.86 Å and 7 Ru at 2.38 to 2.81 Å, and one Si atom has moved 2.1 Å away from it. At a charge of +2, with one unpaired electron and 37% of the atoms' spin on three Ru, it has 5 Si at 2.36 to 2.86 Å and 7 Ru at 2.38 to 2.81 Å, and one Si atom has moved 2.1 Å away from it.", "At a charge of +1 it or the atoms near it can rearrange, but the best such structure that was found misses being stable by 0.32 eV where it comes nearest: it has 3 Si at 2.20 Å and 7 Ru at 2.38 to 2.66 Å.", "From its element at 0 K, whatever else that would form, it costs 1.06 eV less.", "At a charge of +2 the defect can capture a hole from the valence-band top, which frees 0.40 eV. The atoms then move, by 0.7 amu^½ Å in mass-weighted distance. Any error in HSE06's gap passes into these energies. With the atoms held, the captured hole's level lies near its band as the supercell's own run has that, which needn't be at the edge from which these energies count. So it may be mixed with that band's states, which would weaken the forces, and the relaxation energy, the phonons' energy, the Huang–Rhys factor, the barrier and any emission aren't settled. In our tests of an earlier version of this method in GaN, emission peaks were 0.15 to 0.9 eV too low, or 4 to 26% of its gap.", "These further numbers aren't settled. By r²SCAN's own states, at +3, +2 and +1, (+2/+1) lies 0.27 eV inside the conduction band.", "Whether a charge more negative than +1 is stable isn't known, since that turns on an energy that this method can't give.", "These numbers aren't settled, and are only for information. With the Fermi level at the valence-band top, the formation energy came out at 4.86 eV or less at a charge of +1 and 5.59 eV or less at 0. A bound isn't a run's energy, but that of the next charge with a weakly bound carrier added.", "The chemical potentials rest on energies at 0 K in r²SCAN, by our DFT code, of the elements, the host and any competing phases, each relaxed within its symmetry and searched for lower magnetic states in small cells. Those phases were picked from lists of known and predicted crystals by earlier calculations and learned potentials' estimates, so one may have been missed. Unmeasured cells that seem to be only the host with a little of the guest weren't counted.", "The potentials depend on a compound of which our lists have no measured structure. If it isn't really so stable, the defect would usually cost less.", "At a charge of +3 and +2 it has in effect taken one Si's site in the first supercell, so the atom without a site is the host's."], "on HSE06": ["Our DFT code then relaxed the perfect cell and seven of the defect's structures in HSE06, on the same lattice. The perfect cell's atoms moved by up to 0.02 Å, which gained 0.09 eV, and the defect's structures were given the same moves beforehand. The valence-band top and the gap of 0.74 eV are HSE06's by our DFT code for the crystal's own cell, whose atoms were relaxed likewise, but on a k-mesh and with its symmetry kept. That hardly changed the gap.", "A carrier that is widely spread in r²SCAN isn't shown to be localised in the hybrid. Such an electron's level is less sure.", "At each structure's end our DFT code searched for a lower electronic state, with the net spin free. The atoms were held in that search, so it can miss a state that is lower only once they have moved. For the states that count it found none more than 0.03 eV lower.", "At a charge of +1 the defect was also relaxed from the structure and spin that it has in DD-RSH-CAM, which gave a lower state than it had until then. Last, this hybrid relaxed the defect straight from each supplied structure. At +3, +2 and +1 that gave the state that counts, whose gain on relaxing is from there.", "With r²SCAN, VASP also relaxed the states that are stable or nearly so in a larger supercell, of 160 atoms whose images lie 14.1 Å apart, and corrected them likewise. That changed their energies by +0.08 eV at +3, +0.16 eV at +2 and +0.10 eV at +1. In that cell they and the perfect crystal were last relaxed with four k-points in place of one, which by itself changed their energies by up to 0.03 eV. HSE06 wasn't run in that cell, and its energies at those charges are given the same changes. Any other charge takes the change of the nearest one that was repeated.", "As the Fermi level rises through the gap, the defect's charge goes from +3 to +2, then +1, then 0. (+3/+2) lies 0.32 eV above the valence-band top and 0.42 eV below the conduction-band bottom. (+2/+1) lies 0.34 eV above the valence-band top and 0.40 eV below the conduction-band bottom. (+1/0) is shallow: no supercell had that charge, and a hydrogen-like model with a calculated band mass of 2 free-electron masses binds it by roughly 0.011 eV. No negative state was found to be stable in the gap.", "Counting from the valence-band top, the study from r²SCAN's energies, in the same gap, has (+3/+2) at 0.40 eV; (+2/+1) not settled; (+1/0) not settled. Not all of that study's levels are settled.", "At a charge of +3, it has 7 Ru at 2.36 to 2.83 Å and 5 Si at 2.37 to 2.87 Å, and one Si atom has moved 2.1 Å away from it. At a charge of +2, with one unpaired electron and 67% of the atoms' spin on three Ru, it has 5 Si at 2.36 to 2.86 Å and 7 Ru at 2.37 to 2.84 Å, and one Si atom has moved 2.1 Å away from it. At a charge of +1, it has 5 Si at 2.36 to 2.87 Å and 7 Ru at 2.38 to 2.84 Å, and one Si atom has moved 2.1 Å away from it.", "The defect's own relaxation in HSE06 gained 0.03 eV at +3, 0.04 eV at +2 and 0.08 eV at +1.", "The following capture's numbers are only for information, and aren't settled, since a carrier has a wide orbital, which so small a cell confines. At a charge of +2 the defect can capture an electron from the conduction-band bottom, which frees 0.40 eV. The atoms then move, by 1.2 amu^½ Å in mass-weighted distance, and give 0.07 eV to phonons, so the emission peaks at 0.33 eV. They relax too little within the cell for the phonons' energy to be told from noise, but by a classical estimate the band is 0.14 eV wide at half its height at 300 K. As it came, that energy is 26 meV, for a Huang–Rhys factor of 2.7, which is only for information. The two states' parabolas cross 0.39 eV up, which is the classical barrier to capture without light. Any error in HSE06's gap passes into these energies.", "No run was made at a charge of 0, so a deeper state there isn't ruled out. No run was made at a negative charge, since the search stops where PBEsol shows no level of the defect's own for more electrons, so such a state isn't ruled out.", "A shallow level's depth isn't the hybrid's own, since the model takes the mass and permittivity that the study in r²SCAN used. The charge +2 is stable by only 0.01 eV, which is within this method's error, so it may not be stable at all.", "At a charge of +3, +2 and +1 it has in effect taken one Si's site in the first supercell, so the atom without a site is the host's."], "on DD-RSH-CAM": ["Our DFT code then relaxed the perfect cell and seven of the defect's structures in DD-RSH-CAM, on the same lattice. The perfect cell's atoms moved by up to 0.01 Å, which gained 0.03 eV, and the defect's structures were given the same moves beforehand. The valence-band top and the gap of 0.47 eV are DD-RSH-CAM's by our DFT code for the crystal's own cell, whose atoms were relaxed likewise, but on a k-mesh and with its symmetry kept. That hardly changed the gap. DD-RSH-CAM's share of exact exchange falls from 100% at short range to 3% at long range, which is the inverse of the crystal's electronic permittivity, and is half way between at 0.3 Å. Where a band edge is made of d levels whose shell isn't full, DD-RSH-CAM's gap can be far too wide: by 1 to 3 eV in the monoxides from MnO to NiO (Liu et al., 2020, J. Phys.: Condens. Matter 32, 015502). In our tests it is 0.7 eV too wide in TiO₂, whose shell is empty, and in LiCoO₂, whose cobalt has no moment, it is 6.5 eV where HSE06 gives 4.2.", "A carrier that is widely spread in r²SCAN isn't shown to be localised in the hybrid. Such an electron's level is less sure.", "At each structure's end our DFT code searched for a lower electronic state, with the net spin free. The atoms were held in that search, so it can miss a state that is lower only once they have moved. For the states that count it found none more than 0.03 eV lower.", "At a charge of +1 the defect was also relaxed from the structure and spin that it has in HSE06, which gave no clearly lower state that it holds tightly. Last, this hybrid relaxed the defect straight from each supplied structure. At +3, +2 and +1 that gave the state that counts, whose gain on relaxing is from there.", "With r²SCAN, VASP also relaxed the states that are stable or nearly so in a larger supercell, of 160 atoms whose images lie 14.1 Å apart, and corrected them likewise. That changed their energies by +0.08 eV at +3, +0.16 eV at +2 and +0.10 eV at +1. In that cell they and the perfect crystal were last relaxed with four k-points in place of one, which by itself changed their energies by up to 0.03 eV. DD-RSH-CAM wasn't run in that cell, and its energies at those charges are given the same changes. Any other charge takes the change of the nearest one that was repeated.", "As the Fermi level rises through the gap, the defect's charge goes from +3 to +2, then +1, then 0. (+3/+2) lies 0.15 eV above the valence-band top and 0.32 eV below the conduction-band bottom. (+2/+1) lies 0.16 eV above the valence-band top and 0.31 eV below the conduction-band bottom. (+1/0) is shallow: no supercell had that charge, and a hydrogen-like model with a calculated band mass of 2 free-electron masses binds it by roughly 0.011 eV. No negative state was found to be stable in the gap.", "Counting from the valence-band top, the study from r²SCAN's energies, in HSE06's gap of 0.7 eV, has (+3/+2) at 0.40 eV; (+2/+1) not settled; (+1/0) not settled. That puts (+3/+2) 0.34 eV below HSE06's conduction-band bottom. Not all of that study's levels are settled.", "At a charge of +3, it has 7 Ru at 2.37 to 2.82 Å and 5 Si at 2.37 to 2.86 Å, and one Si atom has moved 2.1 Å away from it. At a charge of +2, with one unpaired electron and 60% of the atoms' spin on three Ru, it has 5 Si at 2.37 to 2.86 Å and 7 Ru at 2.38 to 2.83 Å, and one Si atom has moved 2.1 Å away from it. At a charge of +1, it has 5 Si at 2.37 to 2.86 Å and 7 Ru at 2.38 to 2.82 Å, and one Si atom has moved 2.1 Å away from it.", "The defect's own relaxation in DD-RSH-CAM gained 0.02 eV at +3, 0.03 eV at +2 and 0.03 eV at +1.", "The following capture's numbers are only for information, and aren't settled, since a carrier has a wide orbital, which so small a cell confines. At a charge of +2 the defect can capture an electron from the conduction-band bottom, which frees 0.31 eV. The atoms then move, by 0.8 amu^½ Å in mass-weighted distance, and give 0.04 eV to phonons, so the emission peaks at 0.27 eV. They relax too little within the cell for the phonons' energy to be told from noise, but by a classical estimate the band is 0.10 eV wide at half its height at 300 K. As it came, that energy is 29 meV, for a Huang–Rhys factor of 1.3, which is only for information. The two states' parabolas cross 0.47 eV up, which is the classical barrier to capture without light. Any error in DD-RSH-CAM's gap passes into these energies.", "No run was made at a charge of 0, so a deeper state there isn't ruled out. No run was made at a negative charge, since the search stops where PBEsol shows no level of the defect's own for more electrons, so such a state isn't ruled out. That near the valence-band top, and at so high a charge, (+3/+2) and (+2/+1) may not lie in the gap at all, given the error of the correction for the cell's size.", "A shallow level's depth isn't the hybrid's own, since the model takes the mass and permittivity that the study in r²SCAN used. The charge +2 is stable by only 0.01 eV, which is within this method's error, so it may not be stable at all.", "At a charge of +3, +2 and +1 it has in effect taken one Si's site in the first supercell, so the atom without a site is the host's."]}, "run_times": ["HSE06 single point, with a search for lower states, in our DFT code (72 atoms): 424 s on 8 vCPUs (AMD EPYC).", "HSE06 relaxation, with a search for lower states, in our DFT code, 5 runs (72 to 73 atoms): 212 to 2,570 s each on 8 vCPUs (AMD EPYC, Intel Xeon).", "HSE06 band edges of the host in our DFT code (8 atoms): 9 s on 16 vCPUs (AMD EPYC).", "HSE06 relaxation of the host's own cell in our DFT code (8 atoms): 15 s on 8 vCPUs (AMD EPYC).", "HSE06 band edges of the host in our DFT code (8 atoms): 16 s on 8 vCPUs (Intel Xeon).", "DD-RSH-CAM single point, with a search for lower states, in our DFT code (72 atoms): 569 s on 8 vCPUs (Intel Xeon).", "DD-RSH-CAM relaxation, with a search for lower states, in our DFT code, 5 runs (72 to 73 atoms): 203 to 5,153 s each on 8 vCPUs (AMD EPYC, Intel Xeon).", "DD-RSH-CAM band edges of the host in our DFT code (8 atoms): 11 s on 16 vCPUs (AMD EPYC).", "DD-RSH-CAM relaxation of the host's own cell in our DFT code (8 atoms): 20 s on 8 vCPUs (AMD EPYC).", "DD-RSH-CAM band edges of the host in our DFT code (8 atoms): 23 s on 8 vCPUs (AMD EPYC).", "HSE06 relaxation, with a search for lower states, in our DFT code, 3 runs (73 atoms): 18 to 49 s each on one H100.", "HSE06 single point, with a search for lower states, in our DFT code (73 atoms): 10 s on one H100.", "DD-RSH-CAM relaxation, with a search for lower states, in our DFT code, 3 runs (73 atoms): 24 to 41 s each on one H100.", "DD-RSH-CAM single point, with a search for lower states, in our DFT code (73 atoms): 12 s on one H100.", "HSE06 single point of a reference in our DFT code (1 atoms): 7 s on 8 vCPUs (AMD EPYC).", "r²SCAN single point, with a search for lower states, in our DFT code, 3 runs (72 to 73 atoms): 96 to 216 s each on 8 vCPUs (AMD EPYC, AMD EPYC 9755).", "r²SCAN single point of a reference in our DFT code (1 atoms): 3 s on 8 vCPUs (AMD EPYC)."]}